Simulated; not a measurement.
{"formula": "RbSrLaBr6", "space_group": "P-31c", "property": "effective masses", "method": {"name": "r²SCAN+rVV10 without spin–orbit coupling or phonons, as the bare bands' conductivity masses, averaged over each edge's carriers at 300 K", "program": "The DFT code and BoltzTraP2 26.3.1"}, "notes": ["A carrier's mass is the harmonic mean over directions.", "The distance to the next band is the least at one k-point, among the states within 0.1 eV of the edge.", "A density-of-states mass gives the effective density of states at 300 K, and can lie under the conductivity mass where a band isn't parabolic.", "Values are capped at 50 mₑ. A heavier mass is only rough, and the interpolation's noise can make it far too light.", "The remaining notes are on the crystal's structure and ground state.", "The gap of a halide in r²SCAN+rVV10 is typically 25 to 35% too narrow, by our tests."], "caution": "Some of these results are doubtful; see the notes after them.", "structure": {"cell": {"a": 7.827, "c": 13.761}, "sites": [["Rb", "2b", 0, 0, 0], ["Sr", "2c", "1/3", "2/3", 0.25], ["La", "2d", "2/3", "1/3", 0.25], ["Br", "12i", 0.0088, 0.3749, 0.6282]], "relaxed_in": "r²SCAN+rVV10", "starting_structure": "a calculated one from the Alexandria database"}, "values": {"electron_mass_mₑ": "over 50", "electron_masses_by_direction_mₑ": {"in the ab plane": "over 50", "along c": "over 50"}, "electron_density_of_states_mass_mₑ": 40, "effective_density_of_conduction_states_at_300_K_per_cm3": 6.5e+21, "conduction_bottom_at": "M", "distance_to_the_next_conduction_band_eV": 0.0, "hole_mass_mₑ": 5.0, "hole_masses_by_direction_mₑ": {"in the ab plane": 15, "along c": 2.1}, "hole_density_of_states_mass_mₑ": 10, "effective_density_of_valence_states_at_300_K_per_cm3": 8.5e+20, "valence_top_at": "Γ", "distance_to_the_next_valence_band_eV": 0.0}, "ground_state": {"method": "r²SCAN+rVV10", "program": "dft", "energy_above_hull_meV_per_atom": 79, "magnetic_order": "none"}, "notes_on_the_results": {"notes": ["The conduction band comes within 0.02 eV of its bottom at Γ too.", "Electrons, whose edge lies at M: 640 mₑ in the ab plane and 4000 along c, with a harmonic mean of 890. Their band comes within 0.02 eV of that edge at Γ, where the gap counts as direct. Their density-of-states mass, with all bands and valleys, is 40.5 mₑ. Two bands meet at the edge, to within 5 meV.", "HSE06 puts a band edge in another valley, so the masses may differ from these."], "on_the_method": {"known_error": "We have no test on bands as narrow as its electrons' and holes', whose masses depend strongly on the functional, and whose real carriers often hop as small polarons."}}, "run_times": {"this_property": ["r²SCAN+rVV10 single point with band energies, 6 runs (18 atoms, 18 k-points): from 8 s (bands at 12 k-points) to 56 s (bands at 320 k-points) on 16 vCPUs, summing to 2.8 min.", "r²SCAN+rVV10 single point with band energies (18 atoms, 18 k-points, bands at 2 k-points): 14 s on 4 vCPUs (Intel Xeon).", "BoltzTraP2, band interpolation and Boltzmann transport (18 atoms, 27 bands, 370 irreducible k-points): 12 s on 4 vCPUs (AMD EPYC).", "Together these used 47 vCPU-minutes."]}}